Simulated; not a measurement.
{"formula": "Cu3AsSeS3", "space_group": "Cm", "property": "lattice thermal conductivity", "of": {"temperature_K": 600}, "method": {"name": "the phonons' Boltzmann equation with three-phonon, four-phonon and isotope scattering but none by electrons, and wave-like tunnelling between branches, on forces from r²SCAN", "program": "The DFT code, phono3py 4.13 and FourPhonon 1.3, with our own scripts for the force constants", "known_error": "In our tests near 300 K, some in PBEsol, crystals that were too anharmonic for this method or had imaginary modes came out at 0.3 to 4 times the measured value."}, "notes": ["Se and S are ordered here on sites with like surroundings, over which a real sample may mix them at random. The conductivity is the ordered model's. Scattering by disorder is left out, so the disordered alloy's may be several times lower, above all where it mixes unlike masses.", "In r²SCAN the crystal has no gap, or one of under 0.1 eV. Heat that electrons carry, which is most of a good metal's, is left out, and so is their scattering of phonons. In our test, InAs, InSb and black phosphorus, whose calculated gaps are under 0.1 eV, came within 13% of their measured conductivities. Cu, TiC and θ-TaN came within 15% of the lattice's part in published calculations that have that scattering, but W was 4 times as high. Al was about 2 to 3.5 times as high as published even without it. TiN, HfN, TaC and NbC, which were checked for their high values, were 4 to 9 times as high as published lattice parts.", "An element's sites are numbered in the order in which the structure lists them.", "The supercells' electrons are smeared by 0.2 eV, which weakens any anomaly that comes from the Fermi surface.", "Wavevectors q are in the reciprocal axes of the conventional cell.", "The remaining notes are on the crystal's structure and ground state.", "r²SCAN puts Cu's and Ag's filled d levels too high, so such a compound's gap is typically 0.6 to 1.1 eV too narrow, and can close."], "caution": "Some of these results are doubtful; see the notes after them.", "values": {"conductivity_W_per_m_K": null}, "structure": {"cell": {"a": 7.575, "b": 7.509, "c": 6.509, "beta": 125.25}, "sites": [["Cu", "2a", 0, 0, 0], ["Cu", "4b", 0.0046, 0.2646, 0.5262], ["As", "2a", 0.4894, 0, 0.0105], ["Se", "2a", 0.8767, 0, 0.2711], ["S", "2a", 0.3696, 0, 0.26], ["S", "4b", 0.3698, 0.2468, 0.7586]], "relaxed_in": "r²SCAN", "starting_structure": "a calculated one from the Open Quantum Materials Database"}, "ground_state": {"method": "r²SCAN", "program": "dft", "energy_above_hull_meV_per_atom": 33, "magnetic_order": "none"}, "notes_on_the_results": {"notes": ["The conductivity isn't settled, since in displacements as large as thermal motion's at 600 K the cubic forces are 35.6% of the harmonic ones, and we trust force constants of the lattice at rest only up to 30%. The fitted force constants give no imaginary phonon.", "Its phonons' widths are on average 8.5% of their frequencies, where we trust this perturbation theory only up to 8%. Without four-phonon scattering, whose calculated rates are unsure once they are so high, the mean width would be 5.2%. The solution itself came to 1.91 W/(m K), as a mean over directions. That and the figures below may be far off, and count as no values. In our tests, crystals that were too anharmonic mostly came out at 0.4 to 0.9 times their measured conductivities, but CuI at 4 times. The force constants were fitted to the forces in 178 randomly displaced supercells, without the long-range forces of Born charges, which need a gap.", "By direction, the solution came to 2.07 W/(m K) along a, 1.86 along b and 1.85 along c, and its principal values are 1.80, 1.86 and 2.08. The lowest lies 10° from the normal to a and b.", "The heat capacity is 2.15 MJ/(m³ K). In displacements as large as classical thermal motion's, the cubic forces are 36% of the harmonic ones. The strongest bonds set that figure, which says little of a loosely held atom. Over all the modes, most of which carry little heat, the phonons' widths are on average 8.5% of their frequencies, and would be 5.2% without four-phonon scattering. Four-phonon collisions make 19% of the scattering of those that carry the heat.", "Half of the heat is carried by phonons below 35 cm⁻¹, and nine tenths below 70, in a spectrum that reaches 326 and whose widest gap runs from 226 to 250. Half is carried by free paths of over 49 nm, in modes that hold 0.27% of the heat capacity. Half is carried by phonons that are faster than 2.5 km/s, and half by those that live longer than 17 ps. These medians follow whichever modes still carry the heat, so more scattering can raise them.", "By frequency, 20% of the heat is carried below 20 cm⁻¹, and from there, in steps of 10 cm⁻¹, the shares are 17, 26, 12, 10, 4, 2, 2 and 2%, with 4% above 100. By branch, counted from the lowest at each wavevector, the first 6 carry 37, 26, 27, 1, 1 and 2%, and the other 18 together 6%.", "These are the 8 modes with the largest shares of the heat on this mesh of 1,458 wavevectors, each with its number of equivalent wavevectors, its frequency, speed and lifetime, and their joint share: branch 3 at q = (1/9, 0, 0), ×2, 32 cm⁻¹, 5.2 km/s, 31 ps, 3.6%; branch 3 at q = (1/9, 1/9, 0), ×4, 38 cm⁻¹, 4.8 km/s, 21 ps, 3.3%; branch 3 at q = (0, 0, 1/9), ×2, 32 cm⁻¹, 4.5 km/s, 34 ps, 3.0%; branch 1 at q = (1/9, 1/9, −1/9), ×4, 18 cm⁻¹, 2.9 km/s, 51 ps, 3.0%; branch 3 at q = (1/9, 0, −1/9), ×2, 32 cm⁻¹, 5.2 km/s, 24 ps, 2.7%; branch 3 at q = (0, 1/9, 0), ×2, 25 cm⁻¹, 4.9 km/s, 33 ps, 2.7%; branch 1 at q = (1/9, 1/9, 0), ×4, 18 cm⁻¹, 2.9 km/s, 47 ps, 2.7%; branch 3 at q = (1/9, 1/9, −1/9), ×4, 38 cm⁻¹, 4.8 km/s, 17 ps, 2.6%. The modes nearest Γ also stand for the longer waves that the mesh misses, so their shares, and those of the lowest frequencies, depend on the mesh. The four-phonon rates are sampled at random, so the lifetime and share of a mode that is scattered mostly that way can be far off.", "It would be 23% higher without four-phonon scattering, the same with one isotope of each element, and the same by relaxation times, which treat every collision as resisting the flow. Tunnelling between modes gives 11% of it, or 0.21 W/(m K), which is left out of the shares of the heat above. Our own correction for the longest sound waves, which phono3py's mesh samples poorly, gives 16% of the conductivity. In grains of 100 nm, whose walls scatter every phonon, it is 1.27 W/(m K), or 66% as much. Of the heat in those grains, tunnelling aside, half is carried below 42 cm⁻¹ and nine tenths below 89, and the lowest three branches carry 84%. With the bulk crystal's tunnelling, the conductivity within such a grain is 1.37 W/(m K) along a, 1.27 along b and 1.23 along c. Tunnelling isn't calculated again for the mean values without four-phonon scattering, with one isotope of each element and in grains, but is held at 0.21 W/(m K).", "By the fitted force constants, the lowest optical mode at Γ is 71 cm⁻¹, with 75% of its kinetic energy on Cu (43% on Cu2 and 32% on Cu1), 12% on Se and 11% on S; and the lowest mode of the waves that double the cell, at q = (0, 0, 1/2), is 54 cm⁻¹, moving the atoms mostly along b, with 62% of its kinetic energy on Cu (62% on Cu2) and 28% on Se.", "At 600 K its phonons are strongly damped. Heat then also shifts their frequencies, which is left out, and can change the value by a third or more.", "A separate calculation of its harmonic spectrum, by frozen waves, found no imaginary mode at its own wavevectors."]}, "run_times": {"this_property": ["Drawing of randomly displaced supercells: 2 s on 4 vCPUs (AMD EPYC).", "r²SCAN single point, 182 runs: from 14 s (24 atoms, 45 k-points) to 93 s (40 atoms, 72 k-points) on 16 vCPUs (AMD EPYC), summing to 86 min.", "phono3py and FourPhonon, phonon Boltzmann transport with three-phonon scattering and randomly sampled four-phonon processes, after a fit of force constants to given forces (8 atoms, 1,458 three-phonon q-points): 5.2 min on 16 vCPUs (AMD EPYC).", "Together these used 24 vCPU-hours."]}}